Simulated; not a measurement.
{"formula": "Rb2AgCaI5", "space_group": "Cmc2_1", "property": "orbital make-up of the electronic states", "method": {"name": "r²SCAN+rVV10, with Löwdin's projections of the states", "program": "our DFT code", "known_error": "In our tests on 61 crystals, our DFT code and VASP agreed within 0.05 eV on a centre and 1 point on a share nine times in ten, but another choice of orbitals often changes a share by 10 to 60% of itself, and typically moves a centre by 0.1 eV, or by 0.3 for an early metal's d and 0.7 for a metal's p."}, "notes": ["Our DFT code projects the states on free atoms' orbitals, made orthogonal by Löwdin's method, and our own script averages over energy, so counts and shares are approximate.", "A shell's centre is the mean energy of the middle 80% of its filled states, over all its element's atoms, and its marks are the means around their 10% and 90% points. Its count includes its share of the bonds, so a formally empty shell has one too.", "Energies are from the valence-band top, and states are counted down to −12 eV, or −17 for Rb 4p and I 5p. A shell may have gaps between its marks, so its centre is a mean and needn't be a level. Weight in a distant band can pull a mark far out, and the centre too.", "The shares of the highest filled and the lowest empty state are means over any states that are degenerate with them. Those within 0.3 eV can differ, since a flatter band nearby can outweigh that state.", "The empty d shell of Ca is projected on for the shares, and not for the counts.", "The d shell of Ca is wide enough to take in part of the neighbours' states, so its weight in the filled states can be too high.", "These states are calculated without spin–orbit coupling, which would split I 5p and Rb 4p.", "The remaining notes are on the crystal's structure and ground state.", "r²SCAN+rVV10 puts Cu's and Ag's filled d levels too high, so such a compound's gap is typically 1 to 2 eV too narrow, and can close.", "With spin–orbit coupling a gap in r²SCAN+rVV10 is usually too narrow, so it needn't be nearer the real one than the gap without."], "caution": "Some of these results are doubtful; see the notes after them.", "values": {"filled_shells": {"Rb 4p": {"electrons_per_atom": 6.0, "centre_eV": -10.26, "lower_mark_eV": -10.4, "upper_mark_eV": -10.1}, "Ag 4d": {"electrons_per_atom": 9.9, "centre_eV": -2.73, "lower_mark_eV": -3.5, "upper_mark_eV": -0.9}, "I 5p": {"electrons_per_atom": 5.7, "centre_eV": -1.75, "lower_mark_eV": -3.2, "upper_mark_eV": -0.7}}, "shares_within_0.3_eV_of_the_valence_band_top_percent": {"I 5p": 75, "Ag 4d": 22, "Ca 3d": 1, "the rest": 2}, "shares_within_0.3_eV_of_the_conduction_band_bottom_percent": {"Ca 3d": 54, "I 5p": 5, "the rest": 41}, "shares_of_the_highest_filled_state_percent": {"I 5p": 76, "Ag 4d": 21, "Ca 3d": 1, "the rest": 2}, "shares_of_the_lowest_empty_state_percent": {"I 5p": 9, "Ca 3d": 1, "the rest": 89}}, "structure": {"cell": {"a": 4.697, "b": 20.585, "c": 14.81}, "sites": [["Rb", "4a", 0, 0.1176, 0], ["Rb", "4a", 0, 0.1238, 0.3655], ["Ag", "4a", 0, 0.4468, 0.2611], ["Ca", "4a", 0, 0.1994, 0.6729], ["I", "4a", 0, 0.0473, 0.6569], ["I", "4a", 0, 0.2964, 0.0305], ["I", "4a", 0, 0.3046, 0.3198], ["I", "4a", 0, 0.3493, 0.6821], ["I", "4a", 0, 0.5029, 0.4301]], "relaxed_in": "r²SCAN+rVV10", "starting_structure": "a calculated one from the Alexandria database"}, "ground_state": {"method": "r²SCAN+rVV10", "program": "our DFT code", "energy_above_hull_meV_per_atom": 2, "magnetic_order": "none"}, "notes_on_the_results": {"notes": ["The highest energy at which Rb 4p holds most of the states is −10.03 eV, and the next band begins 6.25 eV above that.", "The rest of the states lies in shells that aren't named, such as most elements' outer s, or in no orbital, as between the atoms. At the conduction-band bottom it is so large that the named shells are a poor description. Most metals' empty p shells aren't projected on, so their neighbours' counts and shares take in part of that weight.", "The remaining notes are on the crystal's structure and ground state.", "The ground state's band edges weren't searched for again with spin–orbit coupling, so its gap with that may be too wide."]}, "run_times": {"this_property": ["Our DFT code, r²SCAN+rVV10 single point with density of states, 2 runs (18 atoms, 108 k-points, 576-point k-mesh for the density of states): 5.5 to 5.7 min each on 16 vCPUs (Intel Xeon).", "Of these, the runs added for the analysis of the shells (methods run: r²SCAN+rVV10) used 91 vCPU-minutes.", "Of these, the runs added for the analysis of the band edges (methods run: r²SCAN+rVV10) used 88 vCPU-minutes.", "A calculation may also rest on runs that weren't added for it."]}}